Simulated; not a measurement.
{"formula": "BaYPd4In2", "space_group": "P-6m2", "property": "plasma frequency and Fermi velocity", "method": {"name": "r²SCAN", "program": "The DFT code and BoltzTraP2 26.3.1", "known_error": "In our tests on 28 metals, its plasma frequencies missed the measured ones by 13% in the median and were mostly too high, most of all in the magnets Fe and FeSn, at 1.7 and 2.6 times the measured."}, "notes": ["BoltzTraP2 interpolated the bands from 96 irreducible k-points. The sums over the Fermi surface are at 300 K, without spin–orbit coupling. The plasma frequency is Drude's, unscreened. All electrons are taken to have one mean free path λ, which isn't calculated. Correlations that make electrons heavier are left out."], "values": {"plasma_frequency_eV": 4.74, "rms_fermi_velocity_1e5_m_per_s": 6.48, "resistivity_times_mean_free_path_1e-16_ohm_m2": 14.9, "lowest_plasma_frequency_eV": 2.66, "highest_plasma_frequency_eV": 5.49, "resistivity_times_mean_free_path_along_best_axis_1e-16_ohm_m2": 11.3, "resistivity_times_mean_free_path_along_worst_axis_1e-16_ohm_m2": 40.5}, "structure": {"cell": {"a": 4.611, "c": 9.936}, "sites": [["Ba", "1a", 0, 0, 0], ["Y", "1d", "1/3", "2/3", 0.5], ["Pd", "2g", 0, 0, 0.35], ["Pd", "2h", "1/3", "2/3", 0.2157], ["In", "2i", "2/3", "1/3", 0.2763]], "relaxed_in": "r²SCAN", "starting_structure": "a calculated one from the Open Quantum Materials Database"}, "ground_state": {"method": "r²SCAN", "program": "dft", "energy_above_hull_meV_per_atom": 23, "magnetic_order": "none"}, "notes_on_the_results": {"notes": ["The plasma frequency is 5.49 eV in the ab plane and 2.66 along c, with a root mean square of 4.74. On their own k-mesh, these sums have 0.47 states per eV and atom at the Fermi level.", "The resistivity times λ is 11.3 × 10⁻¹⁶ Ω m² in the ab plane and 40.5 along c, with a harmonic mean of 14.9."]}, "run_times": {"this_property": ["r²SCAN single point with band energies, 2 runs (8 atoms, 324 k-points): 23 s (bands at 42 k-points) and 30 s (bands at 96 k-points) on 4 vCPUs (AMD EPYC).", "r²SCAN single point with band energies (8 atoms, 324 k-points, bands at 320 k-points): 26 s on 16 vCPUs (AMD EPYC).", "BoltzTraP2, band interpolation and Boltzmann transport, 2 runs (8 atoms, 5 bands): 5 s (42 irreducible k-points) and 5 s (96 irreducible k-points) on 4 vCPUs (Intel Xeon).", "Together these used 11 vCPU-minutes."]}}